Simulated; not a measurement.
{"formula": "GaAlN2", "space_group": "Pmc2_1", "property": "relaxed structure and formation energy", "method": {"name": "r²SCAN", "program": "dft", "known_error": "On compounds other than oxides and halides in our tests, it missed measured formation enthalpies by 0.06 eV per atom and volumes by 1.6% on average. Its competing phases and elements may have used one too. Put on one zero, their energies agreed within 0.13 meV per atom in nine of ten, but about one magnetic run in fifty ended in another state."}, "notes": ["A learned potential took the relaxation's first steps, and DFT finished it. No distortion of lower symmetry was looked for, except any that an order of spins or orbitals brings, so the crystal may be unstable against one.", "The hull is built from a list of measured and predicted phases of these elements, in the same method. Most of those were relaxed by a learned potential and then loosely by DFT, which in a few left the potential's cell as it was.", "A label such as N1 counts that element's sites, in the structure's order.", "The formation energy is relative to α-Ga, fcc Al and N₂ molecules.", "The gap in r²SCAN is typically 20 to 30% too narrow, by our tests."], "values": {"formation_energy_eV_per_atom": -1.139, "energy_above_hull_meV_per_atom": 3, "cohesive_energy_eV_per_atom": 5.14, "band_gap_eV": 3.56, "gap_is_direct": true, "least_direct_gap_eV": 3.56, "density_g_per_cm3": 4.76, "volume_Å3_per_atom": 10.89, "magnetic_order": "none", "dimensions_of_bonding": 3, "is_polar": true, "nearest_neighbours_Å": {"Al–N": 1.89, "Ga–N": 1.94}, "neighbours": {"Ga": "4 N (2 at 1.94, 1 at 1.95 and 1 at 1.96 Å) [GaN₄ tetrahedron]", "Al": "4 N at 1.89 Å [AlN₄ tetrahedron]", "N1": "2 Al at 1.89 Å and 2 Ga at 1.95 and 1.96 Å", "N2": "2 Al at 1.89 Å and 2 Ga at 1.94 Å"}, "shortest_distances_of_other_pairs_Å": {"Al–Al": 3.12, "Ga–Al": 3.12, "Ga–Ga": 3.14}, "lowest_mixture_of_other_formulas": [{"formula": "AlN", "space_group": "P6_3mc", "share_of_atoms": 0.5, "formation_energy_eV_per_atom": -1.631, "structure_is_from": "the Materials Project"}, {"formula": "GaN", "space_group": "P6_3mc", "share_of_atoms": 0.5, "formation_energy_eV_per_atom": -0.653, "structure_is_from": "the Materials Project"}], "energy_above_that_mixture_meV_per_atom": 3}, "structure": {"cell": {"a": 3.145, "b": 5.438, "c": 5.093}, "sites": [["Ga", "2a", 0, 0.1683, 0], ["Al", "2b", 0.5, 0.3342, 0.4995], ["N", "2a", 0, 0.1734, 0.385], ["N", "2b", 0.5, 0.3404, 0.8712]], "relaxed_in": "r²SCAN", "before_relaxation": {"source": "an ordered model of a disordered alloy, made by putting other elements into a structure from the Materials Project or the Crystallography Open Database and relaxing it with the learned potential PET-OMat", "space_group": "Pmc2_1", "cell": {"a": 3.172, "b": 5.49, "c": 5.136}, "sites": [["Ga", "2a", 0, 0.1684, 0], ["Al", "2b", 0.5, 0.3342, 0.5001], ["N", "2a", 0, 0.1739, 0.3861], ["N", "2b", 0.5, 0.3413, 0.8714]]}}, "notes_on_the_results": {"notes": ["Through its 4 N, Ga shares corners with 4 Ga (Ga–N–Ga 107 to 108°) and 8 Al. Through its 4 N, Al shares corners with 8 Ga and 4 Al (Al–N–Al 111 to 112°).", "Another structure of this formula, one from the Materials Project in space group P3m1, lies 5 meV per atom above the crystal, which counts as a tie, and has nearly the same volume.", "No moments survive from a start with parallel spins.", "The band gap is direct, at Γ."]}, "run_times": {"relaxation_and_ground_state": ["The learned potential PET-MAD, first guess at the structure, which DFT may not use (8 atoms): 6 s on 4 vCPUs (AMD EPYC).", "r²SCAN single point, 2 runs (8 atoms): 13 s (108 k-points, spin-polarised) and 15 s (450 k-points) on 4 vCPUs (Intel Xeon).", "r²SCAN relaxation (8 atoms, 108 k-points, 5 steps): 5 s on 4 vCPUs (AMD EPYC 9R45).", "r²SCAN single point with band energies, 2 runs (8 atoms, 108 k-points): 4 s (bands at 4 k-points) and 10 s (bands at 137 k-points) on 4 vCPUs (AMD EPYC).", "Together these used 3.5 vCPU-minutes."]}}